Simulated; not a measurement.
{"material": "amorphous In₅₂Ga₄₈ oxide", "family": "amorphous oxide semiconductors", "design": {"base": "In", "second": "Ga", "second_percent": 48, "third": null, "third_percent": 0, "fourth": null, "fourth_percent": 0}, "nominal_atomic_percent": {"Ga": 19.2, "In": 20.8, "O": 60.0}, "method": "One cell of this glass, which learned potentials quenched from the melt and DFT then relaxed. One cell's values scatter about the glass's. Springs kept the hot anions from pairing. So fast a quench leaves more disorder than a real glass has, and the composition may really crystallise or unmix. VASP then calculated the cells in r²SCAN+rVV10 at one k-point, without spin. A cell counts as relaxed if no force is over 0.15 eV/Å. A learned potential proposes how the ions follow a strain or a field, and directions in which it slides are pinned. That can leave one cell's modulus a fifth too high. The moduli are Voigt's averages, an upper bound. Neighbours are counted within 1.32 times the cation's usual distance to its three nearest anions, and their means are over the cations. The mean bond length averages each kind of bond's median. The formation energy is from the elements' crystals and molecules, whose runs had their own cutoff and k-meshes, with no correction. The electrons' responses are plain r²SCAN's. ε∞ is from our DFT code, by perturbation theory on a 3×3×3 mesh, with the cells as VASP had relaxed them. The ions' part of κ is VASP's, with Born charges from a finite field at one k-point. The spectrum is VASP's, of independent electrons on a 3×3×3 mesh, with the empty bands raised by HSE06's shift. Tauc's line is fitted where α is 30,000 to 200,000 per cm, and no gap is given where it ends well below the cells' lowest transitions. The index is at 633 nm, from our DFT code's ε∞, with that spectrum's dispersion.", "check_against_measurements": {"summary": "Against measurements on dense films and bulk glasses of oxides and oxynitrides, this method's mean error, and its root-mean-square error in a change, were: density 1% low and 5% (45 cases); Young's modulus 18% low and 21% (29 cases); index 1% high and 3% (34 cases); dielectric constant κ 3% low and 37% (76 cases); Tauc gap 13% low and 23% (31 cases, and 1 with no value). Over amorphous materials of all sorts, they were 1% high and 2% for 50 bond lengths, and 1% high and 13% for 53 coordination numbers. No formation energy or thermal conductivity was compared. Those cases had ε∞ from VASP's finite field at one k-point, so the index and κ with our DFT code's ε∞ haven't been compared with measurements.", "properties": {"density": {"bar": "met", "least_change_taken_as_resolved": "12%"}, "Young's modulus": {"bar": "missed, with an error in a change of 21% (23% among films), against a bar of 11% and 64% for predicting no change", "least_change_taken_as_resolved": "26%"}, "refractive index": {"bar": "missed, with an error in a change of 4.1% among films, against a bar of 3.5% and 19% for predicting no change", "least_change_taken_as_resolved": "7%"}, "dielectric constant κ": {"bar": "missed, with an error in a change of 37% (45% among films), against a bar of 15% and 90% for predicting no change", "least_change_taken_as_resolved": "57%"}, "mean bond length": {"bar": "missed, with an error in a change of 2.7% among films, against a bar of 2% and 22% for predicting no change", "least_change_taken_as_resolved": "4%"}, "mean coordination number": {"bar": "missed, with an error in a change of 13% (15% among films), against a bar of 10% and 69% for predicting no change", "least_change_taken_as_resolved": "17%"}}}, "atoms_in_the_cell": {"Ga": 20, "In": 20, "O": 60}, "density_g_per_cm3": 6.172, "youngs_modulus_gpa": 107.506, "mean_coordination": 5.175, "mean_bond_length_angstrom": 2.049, "formation_energy_ev_per_atom": -1.893, "static_dielectric_constant": 14.652, "refractive_index": 2.071, "bulk_modulus_gpa": 79.718, "shear_modulus_gpa": 42.151, "electronic_dielectric_constant": 4.096, "hse06_gap_between_levels_at_gamma_ev": 2.604, "failures": [], "structure_from_the_learned_potential": {"cubic_cell_side_angstrom": 10.787, "positions_angstrom": {"Ga": [[0.789, 0.01, 3.158], [3.705, 5.574, 4.834], [9.567, 9.593, 5.971], [3.14, 1.776, 1.622], [7.321, 10.442, 9.226], [9.074, 8.961, 2.91], [7.524, 4.225, 7.942], [5.131, 8.323, 9.559], [0.147, 6.866, 6.364], [6.712, 6.17, 3.84], [5.05, 0.203, 7.254], [7.688, 3.718, 0.162], [10.54, 5.015, 9.372], [10.371, 3.793, 6.308], [1.705, 3.151, 4.121], [5.869, 6.258, 6.944], [6.521, 9.068, 4.903], [10.715, 10.294, 9.337], [0.56, 7.271, 0.325], [0.485, 0.802, 6.052]], "In": [[7.37, 1.4, 5.885], [3.808, 0.302, 4.461], [2.863, 6.376, 8.28], [2.268, 9.454, 7.722], [5.018, 4.85, 10.047], [5.322, 1.687, 10.25], [5.846, 3.177, 3.223], [8.175, 1.333, 2.087], [4.136, 7.157, 1.943], [2.573, 9.728, 0.261], [0.079, 2.104, 0.95], [4.289, 3.273, 6.843], [1.444, 8.049, 3.444], [8.632, 7.631, 8.662], [9.322, 1.885, 8.292], [9.885, 5.452, 3.213], [5.854, 10.033, 1.627], [2.281, 2.318, 9.113], [7.588, 7.101, 0.855], [2.009, 4.689, 0.768]], "O": [[0.494, 2.38, 7.244], [6.034, 4.359, 6.771], [3.497, 2.844, 0.089], [0.458, 5.837, 1.64], [7.908, 10.01, 1.973], [6.396, 7.245, 5.355], [7.332, 1.242, 8.135], [0.13, 6.799, 4.54], [6.906, 0.464, 0.038], [4.046, 2.021, 3.21], [9.658, 6.566, 10.17], [7.218, 1.802, 3.876], [3.879, 5.475, 0.809], [6.174, 7.333, 2.49], [4.258, 1.651, 8.348], [0.06, 3.945, 4.559], [0.005, 9.2, 2.416], [5.214, 5.004, 3.889], [0.402, 10.297, 7.481], [7.551, 6.087, 7.808], [1.632, 0.672, 1.38], [9.044, 3.118, 1.234], [6.544, 10.209, 6.319], [3.581, 10.252, 6.395], [8.938, 9.704, 8.83], [2.898, 3.973, 5.295], [2.164, 7.908, 1.327], [4.222, 0.383, 0.843], [10.176, 1.177, 2.738], [8.61, 3.256, 6.689], [0.301, 9.992, 4.948], [4.067, 6.27, 6.46], [2.481, 9.9, 3.372], [5.537, 9.981, 8.783], [0.618, 8.914, 10.269], [1.742, 3.195, 2.259], [5.054, 6.573, 8.795], [3.032, 6.725, 3.639], [8.946, 3.902, 9.278], [5.381, 9.849, 3.678], [6.401, 2.691, 1.268], [4.73, 8.622, 0.582], [3.244, 8.405, 9.205], [8.361, 9.201, 4.583], [10.697, 5.27, 7.397], [7.955, 4.881, 3.668], [1.658, 1.404, 4.705], [3.317, 4.24, 8.494], [9.54, 7.959, 6.813], [1.97, 0.247, 9.378], [8.914, 7.213, 2.363], [6.412, 3.435, 9.419], [1.685, 7.541, 7.022], [1.39, 6.016, 9.839], [0.791, 3.494, 10.193], [7.046, 8.227, 10.001], [5.142, 1.627, 5.846], [6.827, 5.315, 0.362], [10.059, 1.073, 10.033], [9.332, 0.68, 6.262]]}}, "structure_relaxed_by_dft": {"cubic_cell_side_angstrom": 10.776, "positions_angstrom": {"Ga": [[0.783, 10.754, 3.113], [3.712, 5.578, 4.837], [9.568, 9.591, 6.004], [3.162, 1.786, 1.613], [7.326, 10.405, 9.261], [9.064, 8.906, 2.949], [7.513, 4.235, 7.939], [5.115, 8.33, 9.554], [0.137, 6.831, 6.341], [6.722, 6.165, 3.803], [5.058, 0.227, 7.258], [7.694, 3.752, 0.17], [10.526, 5.02, 9.374], [10.365, 3.77, 6.313], [1.721, 3.153, 4.113], [5.877, 6.272, 6.937], [6.513, 9.061, 4.914], [10.733, 10.312, 9.331], [0.564, 7.271, 0.342], [0.493, 0.802, 6.024]], "In": [[7.367, 1.395, 5.859], [3.788, 0.306, 4.45], [2.857, 6.378, 8.267], [2.263, 9.444, 7.697], [5.014, 4.85, 10.048], [5.342, 1.688, 10.224], [5.891, 3.185, 3.233], [8.157, 1.282, 2.013], [4.124, 7.148, 1.957], [2.576, 9.717, 0.265], [0.087, 2.119, 0.953], [4.297, 3.28, 6.835], [1.423, 8.015, 3.454], [8.646, 7.638, 8.662], [9.292, 1.879, 8.299], [9.844, 5.352, 3.187], [5.842, 10.002, 1.65], [2.271, 2.332, 9.084], [7.61, 7.147, 0.855], [2.008, 4.69, 0.758]], "O": [[0.512, 2.366, 7.255], [6.03, 4.374, 6.752], [3.494, 2.855, 0.072], [0.435, 5.809, 1.638], [7.903, 9.905, 1.941], [6.417, 7.23, 5.341], [7.306, 1.229, 8.152], [0.112, 6.728, 4.517], [6.946, 0.493, 0.086], [4.059, 2.033, 3.21], [9.63, 6.58, 10.198], [7.214, 1.729, 3.826], [3.876, 5.474, 0.819], [6.157, 7.347, 2.47], [4.245, 1.669, 8.335], [0.04, 3.89, 4.549], [10.767, 9.131, 2.382], [5.192, 5.016, 3.849], [0.392, 10.277, 7.446], [7.556, 6.101, 7.816], [1.643, 0.673, 1.369], [9.049, 3.15, 1.269], [6.547, 10.186, 6.352], [3.582, 10.262, 6.389], [8.955, 9.716, 8.786], [2.888, 3.979, 5.31], [2.16, 7.885, 1.326], [4.241, 0.391, 0.826], [10.147, 1.136, 2.698], [8.592, 3.252, 6.686], [0.29, 9.966, 4.912], [4.068, 6.306, 6.457], [2.48, 9.866, 3.346], [5.507, 10.021, 8.825], [0.613, 8.909, 10.257], [1.737, 3.196, 2.25], [5.056, 6.579, 8.799], [3.015, 6.724, 3.65], [8.939, 3.903, 9.284], [5.367, 9.845, 3.693], [6.386, 2.732, 1.246], [4.707, 8.618, 0.587], [3.226, 8.404, 9.19], [8.351, 9.23, 4.604], [10.686, 5.254, 7.404], [7.893, 4.79, 3.652], [1.678, 1.396, 4.689], [3.315, 4.256, 8.481], [9.525, 7.933, 6.803], [1.947, 0.257, 9.357], [8.834, 7.133, 2.472], [6.404, 3.445, 9.399], [1.668, 7.534, 7.006], [1.384, 6.022, 9.828], [0.786, 3.494, 10.179], [7.055, 8.289, 9.984], [5.165, 1.643, 5.83], [6.84, 5.367, 0.324], [10.024, 1.08, 10.051], [9.326, 0.702, 6.248]]}}, "run_times": ["r²SCAN response to a field in our DFT code, 3 runs (100 atoms): 26 to 28 s each on one H100."]}